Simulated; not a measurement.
{"formula": "Hf3GeB", "space_group": "Cmcm", "property": "orbital make-up of the electronic states", "method": {"name": "r²SCAN, with Löwdin's projections of the states", "program": "our DFT code", "known_error": "In our tests on 61 crystals, our DFT code and VASP agreed within 0.05 eV on a centre and 1 point on a share nine times in ten, but another choice of orbitals often changes a share by 10 to 60% of itself, and typically moves a centre by 0.1 eV, or by 0.3 for an early metal's d and 0.7 for a metal's p."}, "notes": ["Our DFT code projects the states on free atoms' orbitals, made orthogonal by Löwdin's method, and our own script averages over energy, so counts and shares are approximate.", "A shell's centre is the mean energy of the middle 80% of its filled states, over all its element's atoms, and its marks are the means around their 10% and 90% points. Its count includes its share of the bonds, so a formally empty shell has one too.", "Energies are from the Fermi level, and states are counted down to −17 eV. A shell may have gaps between its marks, so its centre is a mean and needn't be a level. Weight in a distant band can pull a mark far out, and the centre too.", "Densities of states are of both spins, and are converged to about 5%, except beside narrow peaks and in dips. Those at the Fermi level are averaged over about 0.1 eV, so beside a steep edge they take in its tail.", "The rest of the states lies in shells that aren't named, such as most elements' outer s, or in no orbital, as between the atoms. Most metals' empty p shells aren't projected on, so their neighbours' counts and shares take in part of that weight.", "These states are calculated without spin–orbit coupling, which would split Hf 5d."], "values": {"filled_shells": {"Hf 5d": {"electrons_per_atom": 3.0, "centre_eV": -2.02, "lower_mark_eV": -6.1, "upper_mark_eV": -0.4}, "Ge 4s": {"electrons_per_atom": 1.3, "centre_eV": -8.89, "lower_mark_eV": -9.9, "upper_mark_eV": -5.6}, "Ge 4p": {"electrons_per_atom": 3.1, "centre_eV": -2.73, "lower_mark_eV": -4.9, "upper_mark_eV": -1.0}, "B 2p": {"electrons_per_atom": 2.6, "centre_eV": -2.24, "lower_mark_eV": -4.4, "upper_mark_eV": -0.9}}, "states_at_the_fermi_level_per_eV_per_atom": 0.49, "mean_states_per_eV_per_atom_in_ranges_from_the_fermi_level": {"−1.5 to 0 eV": 0.73, "−0.3 to 0 eV": 0.58, "0 to 0.3 eV": 0.46, "0 to 1.5 eV": 0.4}, "shares_at_the_fermi_level_percent": {"Hf 5d": 80, "Ge 4p": 8, "B 2p": 7, "the rest": 5}, "states_at_the_fermi_level_per_eV_per_atom_of_its_element": {"Hf 5d": 0.65, "Ge 4s": 0.01, "Ge 4p": 0.19, "B 2p": 0.17}}, "structure": {"cell": {"a": 3.581, "b": 10.889, "c": 8.954}, "sites": [["Hf", "4c", 0, 0.0565, 0.25], ["Hf", "8f", 0, 0.3643, 0.0501], ["Ge", "4c", 0, 0.7545, 0.25], ["B", "4a", 0, 0, 0]], "relaxed_in": "r²SCAN", "starting_structure": "a calculated one from the Open Quantum Materials Database"}, "ground_state": {"method": "r²SCAN", "program": "our DFT code", "energy_above_hull_meV_per_atom": 69, "magnetic_order": "none"}, "notes_on_the_results": {"notes": ["Within 1.5 eV of the Fermi level the density of states, per eV and atom and averaged over about 0.1 eV, is highest (1.07) at the lower end of that range. Within 1.5 eV of the Fermi level it is lowest (0.32) at +1.05 eV."]}, "run_times": {"this_property": ["Our DFT code, r²SCAN single point with density of states (10 atoms, 400 k-points, 2,888-point k-mesh for the density of states): 1.8 min on 16 vCPUs (Intel Xeon)."]}}